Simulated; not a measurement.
{"formula": "FeGaAl", "space_group": "Pmmm", "property": "Bader charges", "method": {"name": "r²SCAN, with Bader's analysis of the density", "program": "our DFT code", "known_error": "In our tests on over 100 crystals, our DFT code's and VASP's mean charges of an element differed by 0.01 e in the median, and by about 0.3 e at most, in perchlorates, where our DFT code's match a calculation with all the electrons."}, "notes": ["A Bader charge is not an oxidation state: in a salt it's usually smaller, and in an alloy it also counts how the atoms share the space.", "Our own script averages the atoms' charges, and gives any maximum of the density on a bond between two like atoms of a non-metal or metalloid to those atoms.", "Electrons between the atoms, as in an electride, count as an atom's unless the density has a maximum there.", "The remaining notes are on the crystal's structure and ground state.", "r²SCAN puts the magnetic metals Cr, Fe and Co too low in energy beside many of their compounds, so one that has been made can seem unstable, most of all where that element is among its competing phases.", "r²SCAN can give a metal moments that are too large, or that the real one lacks, and can choose the wrong order."], "values": {"mean_charges_e": {"Fe": -1.29, "Ga": -0.03, "Al": 1.32}, "mean_basin_volumes_Å3": {"Fe": 18.1, "Ga": 17.3, "Al": 10.9}}, "structure": {"cell": {"a": 2.6, "b": 4.206, "c": 4.24}, "sites": [["Fe", "1a", 0, 0, 0], ["Ga", "1f", 0.5, 0.5, 0], ["Al", "1d", 0.5, 0, 0.5]], "relaxed_in": "r²SCAN", "starting_structure": "a calculated one from the Alexandria database"}, "ground_state": {"method": "r²SCAN", "program": "our DFT code", "energy_above_hull_meV_per_atom": 12, "magnetic_order": "antiferromagnetic"}, "run_times": {"this_property": ["Our DFT code, r²SCAN single point with Bader charges (6 atoms, 400 k-points, spin-polarised): 42 s on 4 vCPUs (AMD EPYC)."]}}